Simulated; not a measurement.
{"formula": "CuC4N2H4Cl2", "space_group": "C2/m", "property": "infrared spectrum", "method": {"name": "r²SCAN+rVV10, from the harmonic vibrations at Γ and the Born charges, with those charges from Berry phases, and with the electronic permittivity in HSE06", "program": "dft", "known_error": "In our tests of r²SCAN on 200 measured infrared and Raman lines of 41 crystals, half of the frequencies were within 1.6% and nine in ten within 7%, soft ones worst, but no intensity was compared with a measurement; none of those tests was on a magnet."}, "notes": ["In our tests HSE06's electronic permittivity was 5% below the measured one in MnO, and 7 to 25% below PBEsol+U's in four oxides.", "By symmetry, the optical modes are 9Ag + 9Bg, seen in Raman spectra alone; and 8Au + 10Bu, seen in infrared spectra alone.", "Only a few kinds of bond are examined in naming a mode's motion, so it may also stretch others.", "The magnetic order has less symmetry than the atoms, and the modes are averaged over its domains, so any splitting that it causes is left out.", "The lines are at their harmonic, transverse frequencies. Stability away from Γ wasn't calculated. Intensities are areas, averaged over directions and for a mole of the formula as it's written. A relative one has the largest as 100, and is null where symmetry forbids the line. Brackets give the direction of the field that is absorbed. Only the main shares of the kinetic energy are given.", "Harmonic stretches of bonds to H lie several per cent above the real ones.", "The remaining notes are on the crystal's structure and ground state.", "r²SCAN binds monovalent Cu in halides too weakly against divalent Cu and the metal, by 0.3 to 0.5 eV for each Cu atom in our tests against measurement. So it makes the real CuCl, CuBr and CuI unstable, and halides with less Cu too stable.", "Without a U, the gap in r²SCAN+rVV10 of a compound with moments on an open d shell can be several times too narrow.", "r²SCAN+rVV10 can choose the wrong magnetic order, or give one to a crystal that really has none."], "values": {"infrared_active_lines": 18, "strongest_line_cm-1": 1433, "its_intensity_km_per_mol": 310, "total_intensity_km_per_mol": 1225, "highest_polar_longitudinal_frequency_cm-1": 3226, "lines": [{"frequency_cm-1": 95, "symmetry": "Bu (⊥ b)", "relative_intensity": 34, "raman_active": false, "kinetic_energy": "Cl 56%, Cu 40%"}, {"frequency_cm-1": 103, "symmetry": "Ag", "relative_intensity": null, "raman_active": true, "kinetic_energy": "Cl 78%, C 17%"}, {"frequency_cm-1": 139, "symmetry": "Bg", "relative_intensity": null, "raman_active": true, "kinetic_energy": "Cl 88%"}, {"frequency_cm-1": 139, "symmetry": "Ag", "relative_intensity": null, "raman_active": true, "kinetic_energy": "C 62%, Cl 22%, H 16%", "motion": "turns C₄H₄N₂ groups"}, {"frequency_cm-1": 161, "symmetry": "Bu (⊥ b)", "relative_intensity": 3, "raman_active": false, "kinetic_energy": "C 46%, Cu 21%, Cl 17%", "motion": "shifts C₄H₄N₂ groups"}, {"frequency_cm-1": 182, "symmetry": "Au (∥ b)", "relative_intensity": 20, "raman_active": false, "kinetic_energy": "Cl 65%, Cu 23%"}, {"frequency_cm-1": 195, "symmetry": "Bu (⊥ b)", "relative_intensity": 12, "raman_active": false, "kinetic_energy": "C 37%, Cu 26%, N 18%", "motion": "shifts C₄H₄N₂ groups"}, {"frequency_cm-1": 208, "symmetry": "Bg", "relative_intensity": null, "raman_active": true, "kinetic_energy": "N 43%, C 37%", "motion": "turns C₄H₄N₂ groups"}, {"frequency_cm-1": 231, "symmetry": "Ag", "relative_intensity": null, "raman_active": true, "kinetic_energy": "Cl 100%"}, {"frequency_cm-1": 253, "symmetry": "Bg", "relative_intensity": null, "raman_active": true, "kinetic_energy": "N 44%, C 42%", "motion": "turns C₄H₄N₂ groups"}, {"frequency_cm-1": 294, "symmetry": "Bu (⊥ b)", "relative_intensity": 42, "raman_active": false, "kinetic_energy": "Cu 54%, Cl 45%"}, {"frequency_cm-1": 305, "symmetry": "Au (∥ b)", "relative_intensity": 6, "raman_active": false, "kinetic_energy": "Cu 47%, C 34%", "motion": "stretches Cu–N"}, {"frequency_cm-1": 374, "symmetry": "Au (∥ b)", "relative_intensity": 0, "raman_active": false, "kinetic_energy": "C 63%, H 36%", "motion": "bends C₄H₄N₂ groups"}, {"frequency_cm-1": 500, "symmetry": "Bu (⊥ b)", "relative_intensity": 18, "raman_active": false, "kinetic_energy": "N 70%, C 16%", "motion": "bends C₄H₄N₂ groups"}, {"frequency_cm-1": 673, "symmetry": "Ag", "relative_intensity": null, "raman_active": true, "kinetic_energy": "N 59%, C 36%", "motion": "bends C₄H₄N₂ groups"}, {"frequency_cm-1": 712, "symmetry": "Bg", "relative_intensity": null, "raman_active": true, "kinetic_energy": "C 85%", "motion": "bends C₄H₄N₂ groups"}, {"frequency_cm-1": 764, "symmetry": "Bg", "relative_intensity": null, "raman_active": true, "kinetic_energy": "C 44%, N 38%, H 18%", "motion": "bends C₄H₄N₂ groups"}, {"frequency_cm-1": 811, "symmetry": "Bu (⊥ b)", "relative_intensity": 36, "raman_active": false, "kinetic_energy": "H 82%", "motion": "bends C₄H₄N₂ groups"}, {"frequency_cm-1": 905, "symmetry": "Ag", "relative_intensity": null, "raman_active": true, "kinetic_energy": "H 79%, C 21%", "motion": "bends C₄H₄N₂ groups"}, {"frequency_cm-1": 988, "symmetry": "Au (∥ b)", "relative_intensity": 0, "raman_active": false, "kinetic_energy": "H 63%, C 37%", "motion": "bends C₄H₄N₂ groups"}, {"frequency_cm-1": 989, "symmetry": "Bg", "relative_intensity": null, "raman_active": true, "kinetic_energy": "H 74%, C 26%", "motion": "bends C₄H₄N₂ groups"}, {"frequency_cm-1": 1060, "symmetry": "Ag", "relative_intensity": null, "raman_active": true, "kinetic_energy": "C 60%, N 30%", "motion": "stretches C–C"}, {"frequency_cm-1": 1074, "symmetry": "Au (∥ b)", "relative_intensity": 8, "raman_active": false, "kinetic_energy": "N 52%, C 37%", "motion": "bends C₄H₄N₂ groups"}, {"frequency_cm-1": 1116, "symmetry": "Bu (⊥ b)", "relative_intensity": 6, "raman_active": false, "kinetic_energy": "H 58%, C 32%", "motion": "bends C₄H₄N₂ groups"}, {"frequency_cm-1": 1134, "symmetry": "Au (∥ b)", "relative_intensity": 30, "raman_active": false, "kinetic_energy": "H 48%, C 47%", "motion": "bends C₄H₄N₂ groups"}, {"frequency_cm-1": 1222, "symmetry": "Ag", "relative_intensity": null, "raman_active": true, "kinetic_energy": "H 83%, C 17%", "motion": "bends C₄H₄N₂ groups"}, {"frequency_cm-1": 1266, "symmetry": "Bu (⊥ b)", "relative_intensity": 21, "raman_active": false, "kinetic_energy": "C 57%, N 42%", "motion": "stretches C–N antisymmetrically"}, {"frequency_cm-1": 1339, "symmetry": "Bg", "relative_intensity": null, "raman_active": true, "kinetic_energy": "H 82%", "motion": "bends C₄H₄N₂ groups"}, {"frequency_cm-1": 1433, "symmetry": "Bu (⊥ b)", "relative_intensity": 100, "raman_active": false, "kinetic_energy": "H 45%, C 40%"}, {"frequency_cm-1": 1502, "symmetry": "Au (∥ b)", "relative_intensity": 6, "raman_active": false, "kinetic_energy": "C 44%, H 44%"}, {"frequency_cm-1": 1553, "symmetry": "Bg", "relative_intensity": null, "raman_active": true, "kinetic_energy": "C 51%, N 45%", "motion": "stretches C–N antisymmetrically"}, {"frequency_cm-1": 1625, "symmetry": "Ag", "relative_intensity": null, "raman_active": true, "kinetic_energy": "C 78%"}, {"frequency_cm-1": 3218, "symmetry": "Au (∥ b)", "relative_intensity": 27, "raman_active": false, "kinetic_energy": "H 91%", "motion": "stretches C–H"}, {"frequency_cm-1": 3219, "symmetry": "Bg", "relative_intensity": null, "raman_active": true, "kinetic_energy": "H 92%", "motion": "stretches C–H"}, {"frequency_cm-1": 3225, "symmetry": "Bu (⊥ b)", "relative_intensity": 26, "raman_active": false, "kinetic_energy": "H 91%", "motion": "stretches C–H"}, {"frequency_cm-1": 3229, "symmetry": "Ag", "relative_intensity": null, "raman_active": true, "kinetic_energy": "H 91%", "motion": "stretches C–H"}]}, "structure": {"cell": {"a": 11.844, "b": 6.785, "c": 3.653, "beta": 96.85}, "sites": [["Cu", "2a", 0, 0, 0], ["C", "8j", 0.0922, 0.3979, 0.9353], ["N", "4g", 0, 0.2964, 0], ["H", "8j", 0.1664, 0.316, 0.8782], ["Cl", "4i", 0.1523, 0, 0.4487]], "relaxed_in": "r²SCAN+rVV10", "starting_structure": "a measured one from the Crystallography Open Database"}, "ground_state": {"method": "r²SCAN+rVV10", "program": "dft", "energy_above_hull_meV_per_atom": 218, "magnetic_order": "antiferromagnetic"}, "notes_on_the_results": {"notes": ["The Born charges, as means over directions and each element's atoms, are 1.65 for Cu, 0.00 for C, −0.16 for N, 0.22 for H and −1.10 for Cl. A line's dipole needn't follow from the mean Born charges, since their principal values run from −0.31 to 0.24 for C and from −1.38 to −0.81 for Cl."]}, "run_times": {"this_property": ["r²SCAN+rVV10 finite-difference Γ-point phonons with their ground state (26 atoms, 80 k-points, spin-polarised): 8.1 min on 16 vCPUs (AMD EPYC).", "r²SCAN+rVV10 single point with Berry-phase polarisation, 40 runs (26 atoms, 150 k-points, spin-polarised): 14 to 65 s each on 16 vCPUs, summing to 25 min.", "HSE06 single point (26 atoms, 36 k-points, spin-polarised): 37 s on 16 vCPUs (AMD EPYC).", "HSE06 DFPT permittivity and Born charges with their ground state (26 atoms, 36 k-points, further k-points of its own for the field's response, spin-polarised): 5.2 min on 32 vCPUs (AMD EPYC).", "Together these used 12 vCPU-hours."]}}